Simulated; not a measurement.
{"formula": "Ba2Mg4In3Al", "space_group": "P-4m2", "property": "Bader charges", "method": {"name": "r²SCAN, with Bader's analysis of the density", "program": "our DFT code", "known_error": "In our tests on over 100 crystals, our DFT code's and VASP's mean charges of an element differed by 0.01 e in the median, and by about 0.3 e at most, in perchlorates, where our DFT code's match a calculation with all the electrons."}, "notes": ["Sites are numbered by element in the order of the structure's list, and are given only where an element's atoms differ by 0.05 e or more.", "A Bader charge is not an oxidation state: in a salt it's usually smaller, and in an alloy it also counts how the atoms share the space.", "Our own script averages the atoms' charges, and gives any maximum of the density on a bond between two like atoms of a non-metal or metalloid to those atoms.", "Electrons between the atoms, as in an electride, count as an atom's unless the density has a maximum there."], "values": {"mean_charges_e": {"Ba": 1.2, "Mg": 1.26, "In": -2.04, "Al": -1.3}, "charges_of_unlike_sites_e": {"Mg1": 1.29, "Mg2": 1.29, "Mg3": 1.23, "In1": -1.46, "In2": -2.33}, "mean_basin_volumes_Å3": {"Ba": 30.7, "Mg": 10.6, "In": 50.0, "Al": 39.0}}, "structure": {"cell": {"a": 4.872, "c": 12.342}, "sites": [["Ba", "2g", 0, 0.5, 0.2543], ["Mg", "1a", 0, 0, 0], ["Mg", "1b", 0.5, 0.5, 0], ["Mg", "2g", 0, 0.5, 0.6296], ["In", "1c", 0.5, 0.5, 0.5], ["In", "2g", 0, 0.5, 0.8647], ["Al", "1d", 0, 0, 0.5]], "relaxed_in": "r²SCAN", "starting_structure": "a calculated one from the Alexandria database"}, "ground_state": {"method": "r²SCAN", "program": "our DFT code", "energy_above_hull_meV_per_atom": 58, "magnetic_order": "none"}, "run_times": {"this_property": ["Our DFT code, r²SCAN single point with Bader charges (10 atoms, 300 k-points): 29 s on 4 vCPUs (Intel Xeon)."]}}